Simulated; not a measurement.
{"formula": "Ca2Rh5AlP2", "space_group": "P4/mbm", "property": "plasma frequency and Fermi velocity", "method": {"name": "r²SCAN", "program": "The DFT code and BoltzTraP2 26.3.1", "known_error": "In our tests on 28 metals, its plasma frequencies missed the measured ones by 13% in the median and were mostly too high, most of all in the magnets Fe and FeSn, at 1.7 and 2.6 times the measured."}, "notes": ["BoltzTraP2 interpolated the bands from 475 irreducible k-points. The sums over the Fermi surface are at 300 K, without spin–orbit coupling. The plasma frequency is Drude's, unscreened. All electrons are taken to have one mean free path λ, which isn't calculated. Correlations that make electrons heavier are left out."], "values": {"plasma_frequency_eV": 3.33, "rms_fermi_velocity_1e5_m_per_s": 5.08, "resistivity_times_mean_free_path_1e-16_ohm_m2": 23.4, "lowest_plasma_frequency_eV": 1.87, "highest_plasma_frequency_eV": 5.12, "resistivity_times_mean_free_path_along_best_axis_1e-16_ohm_m2": 10.4, "resistivity_times_mean_free_path_along_worst_axis_1e-16_ohm_m2": 61.7}, "structure": {"cell": {"a": 9.686, "c": 3.335}, "sites": [["Ca", "4g", 0.1737, 0.6737, 0], ["Rh", "2c", 0, 0.5, 0.5], ["Rh", "8j", 0.0697, 0.2146, 0.5], ["Al", "2a", 0, 0, 0], ["P", "4g", 0.374, 0.874, 0]], "relaxed_in": "r²SCAN", "starting_structure": "a calculated one from the Alexandria database"}, "ground_state": {"method": "r²SCAN", "program": "dft", "energy_above_hull_meV_per_atom": 75, "magnetic_order": "none"}, "notes_on_the_results": {"notes": ["The plasma frequency is 1.87 eV in the ab plane and 5.12 along c, with a root mean square of 3.33. On their own k-mesh, these sums have 0.26 states per eV and atom at the Fermi level.", "The resistivity times λ is 61.7 × 10⁻¹⁶ Ω m² in the ab plane and 10.4 along c, with a harmonic mean of 23.4."]}, "run_times": {"this_property": ["r²SCAN single point with band energies, 7 runs (20 atoms, 144 k-points): from 11 s (bands at 190 k-points) to 77 s (bands at 320 k-points) on 16 vCPUs, summing to 4.2 min.", "BoltzTraP2, band interpolation and Boltzmann transport, 4 runs (20 atoms, 10 bands): from 3 s (36 irreducible k-points) to 5 s (475 irreducible k-points) on 4 vCPUs (AMD EPYC), summing to 15 s.", "Together these used 68 vCPU-minutes."]}}